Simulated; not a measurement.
{"material": "amorphous SiO₂/largely crystalline HfO₂ with an oxide layer of 75% Ca and 25% Ti", "family": "dipole layers between amorphous silica and largely crystalline hafnia", "design": {"dopant": "Ti", "codopant": "Ca", "share": 75}, "added_cations_1e14_per_cm2": {"Ca": 5.44, "Ti": 1.81}, "method": "Learned potentials made this structure. NEP89 quenched the two films, and PET-MAD relaxed them, and then, with every mass set to 25 u, melted the middle of the stack at 5000 K, held it at 3200 K for 4.5 ps, cooled it to 1400 K in 9 ps and then to 100 K, and relaxed it. r²SCAN at 500 eV (PAW, Γ point, dipole correction) then relaxed it for up to 12 steps, towards 0.12 eV/Å. Atoms tagged 0 stayed where the potentials put them, and those tagged 2 moved as one body. The undoped stacks' and crystalline oxides' values were calculated beforehand in the DFT code, with the same PAW files. A threshold shift is the vacuum step of a blank, which is the same stack with a layer of HfO₂, less this stack's.", "check_against_measurements": "This method missed its check: for six elements, differences between mean shifts were 0.32 V off, where 0.25 was allowed and predicting no change gives 0.44. That supports a large change's direction, and not its size. The other quantities are unchecked. No measured shift was compared for Ca. Measured with Ti alone, in other stacks: about +0.25 V for 1 nm of its oxide (Maeng et al., Applied Physics Letters 96, 082905, 2010).", "limits": "There is no silicon channel, gate metal or fixed charge, and the layer was put at the interface by hand. The potentials have no explicit long-range electrostatics. PET-MAD's energies favour large dipoles more than r²SCAN's do, so it probably exaggerates differences between layers. The slab's free faces can set its gap. The melt's height is fixed by an assumed volume for each oxide, which the added thickness mostly repeats.", "note": "This is one small glass. Its step scatters from glass to glass by 0.6 to 1.2 V, depending on the layer, so only the mean of many is a prediction. A state's shares are as the DFT code divides it among the atoms, and another division would give other shares.", "zero_of_the_shifts": "The blank only adds HfO₂ to HfO₂, which should shift nothing, yet its vacuum step lies 0.26 ± 0.05 V from that of the stack with no layer, for an unknown cause. So the zero of these shifts is unsure by about that much, and those from the blank were mostly more negative than the measured ones.", "threshold_shift_of_all_cells_V": {"mean": -0.563, "standard_error": 0.072, "cells": 128, "mean_from_the_stack_with_no_layer": -0.298}, "r2SCAN": {"vacuum_step_hafnia_less_silica_eV": 0.134, "slab_gap_eV": 3.454, "highest_filled_state_shares": {"O": 0.95, "Si": 0.0, "Hf": 0.05, "Ca": 0.0, "Ti": 0.0}, "lowest_empty_state_shares": {"O": 0.22, "Si": 0.01, "Hf": 0.02, "Ca": 0.02, "Ti": 0.73}, "threshold_shift_V": -1.561, "largest_force_left_eV_per_angstrom": 0.098, "dopants": {"Ca": {"effective_coordination_number": 5.0, "oxygen_bond_angstrom": 2.343, "share_of_its_oxygens_on_Si": 0.45, "share_of_its_oxygens_on_Hf": 0.68}, "Ti": {"effective_coordination_number": 4.14, "oxygen_bond_angstrom": 1.845, "share_of_its_oxygens_on_Si": 0.11, "share_of_its_oxygens_on_Hf": 0.78}}, "Si_O_Si_bridges": 42, "oxygens_on_one_Si": 12, "O_O_bonds": 0}, "structure_from_the_learned_potentials": {"cell_angstrom": [10.5, 10.5, 29.0], "elements": "O Si Si Si O O O Si O O O Si Si O Si O Si Si Si O Si O O Si O O O Si Si O O O O O Si O O Si O O Si O O O O Si O O Si O O O O Si O Si O O O Si Si O O Si O O O O O O O O O O O O O O O Hf O O O Hf O O O Hf O O Hf O Hf O O O O Hf O O O Hf O O Hf O O Hf Hf Hf O O O Hf O Hf O O O O O Hf Hf Hf Hf O O O Hf Hf O O Hf O O O Hf Hf Hf O Hf O O O O O O O O Ca Ca O Ca O O Ca Ca O Ti Ca O Ti", "tags": "001111000001101110010001101001100011101001111100110101001111100011011110122121111112121212212111211222211221211221212212121221111222122211212221111111111111111111", "positions_angstrom": [[3.377, 3.662, 6.078], [4.443, 4.417, 7.062], [7.233, 6.664, 9.2], [2.467, 1.759, 14.046], [5.971, 5.31, 12.99], [8.764, 1.49, 16.16], [4.053, 10.207, 8.527], [3.452, 9.07, 7.524], [10.32, 10.194, 5.892], [0.429, 7.787, 7.175], [9.6, 4.135, 7.389], [9.838, 7.915, 16.114], [4.576, 0.659, 9.672], [0.727, 4.237, 5.434], [4.89, 10.4, 14.784], [7.339, 9.215, 11.644], [0.608, 7.449, 11.474], [1.226, 7.245, 8.523], [0.24, 4.218, 8.508], [3.414, 0.507, 14.501], [5.361, 7.169, 7.006], [0.87, 9.965, 8.346], [9.397, 2.346, 5.401], [8.7, 8.96, 10.73], [0.605, 1.35, 10.253], [4.699, 8.564, 6.62], [5.853, 10.477, 13.39], [9.644, 3.925, 5.802], [10.428, 0.563, 9.022], [5.127, 10.294, 10.884], [9.176, 10.221, 9.798], [4.219, 6.012, 6.939], [7.773, 5.666, 8.034], [6.551, 6.678, 6.014], [0.518, 1.716, 11.854], [3.547, 1.856, 10.163], [10.003, 3.992, 9.905], [0.819, 9.331, 6.846], [4.775, 8.232, 12.418], [2.749, 7.837, 8.361], [1.814, 3.294, 6.281], [0.702, 7.82, 9.918], [1.814, 1.13, 12.654], [0.673, 8.3, 15.265], [6.728, 3.238, 14.321], [3.582, 7.063, 12.464], [6.019, 4.172, 6.669], [0.948, 5.666, 8.619], [5.77, 9.468, 12.093], [5.698, 1.789, 9.181], [9.992, 1.498, 7.768], [9.867, 8.502, 11.864], [1.41, 1.772, 5.87], [4.662, 2.981, 9.709], [2.364, 9.515, 6.396], [7.235, 5.285, 6.524], [3.476, 6.268, 13.861], [4.104, 6.046, 11.28], [2.084, 7.697, 12.132], [10.104, 4.393, 11.486], [5.55, 5.297, 11.441], [4.112, 3.984, 8.586], [5.928, 7.349, 8.534], [10.37, 1.303, 6.187], [6.729, 5.898, 10.524], [0.696, 3.331, 12.041], [1.483, 3.366, 7.879], [8.343, 7.73, 9.713], [8.773, 6.817, 15.514], [10.471, 9.919, 18.097], [5.355, 3.73, 10.967], [8.346, 4.826, 5.408], [7.09, 3.973, 17.563], [3.451, 5.286, 21.782], [10.45, 0.035, 21.779], [8.541, 9.237, 19.542], [6.949, 7.813, 21.592], [5.162, 1.351, 19.941], [8.72, 6.789, 19.923], [1.784, 0.207, 18.403], [0.472, 1.962, 17.781], [6.736, 6.647, 17.915], [4.812, 8.876, 15.222], [10.45, 3.812, 23.167], [1.708, 1.426, 19.977], [8.699, 2.518, 23.539], [3.471, 1.425, 18.006], [1.7, 1.148, 22.061], [8.89, 9.289, 16.122], [5.199, 7.77, 23.547], [3.451, 3.81, 23.164], [1.72, 9.172, 19.748], [5.202, 1.147, 22.061], [5.611, 0.755, 15.955], [1.626, 6.667, 19.897], [8.779, 3.976, 19.611], [3.449, 2.559, 21.578], [4.731, 4.559, 14.504], [6.765, 9.368, 17.788], [1.704, 4.958, 23.598], [3.45, 0.032, 21.776], [8.7, 6.404, 22.079], [1.699, 2.518, 23.532], [8.825, 1.428, 19.711], [3.435, 7.977, 19.436], [8.7, 10.214, 23.595], [10.451, 5.288, 21.786], [6.862, 7.917, 19.465], [10.449, 9.067, 23.174], [5.192, 5.202, 17.77], [5.12, 9.166, 19.665], [5.2, 2.517, 23.533], [10.443, 2.563, 21.58], [7.141, 2.868, 19.475], [5.201, 4.957, 23.597], [10.316, 8.221, 19.486], [10.441, 7.814, 21.592], [8.697, 7.771, 23.554], [3.293, 6.654, 17.863], [6.949, 2.561, 21.579], [5.109, 6.633, 19.914], [8.7, 1.151, 22.064], [8.516, 0.019, 17.943], [5.202, 6.399, 22.075], [6.952, 3.81, 23.167], [6.858, 1.414, 18.028], [1.11, 1.724, 15.016], [9.559, 4.015, 15.623], [5.109, 0.129, 18.261], [3.45, 9.066, 23.17], [6.952, 5.286, 21.784], [1.701, 10.213, 23.592], [0.017, 2.98, 19.512], [5.199, 10.213, 23.593], [1.697, 7.771, 23.546], [8.702, 4.959, 23.599], [6.695, 2.522, 16.191], [3.571, 2.804, 19.489], [6.95, 9.065, 23.173], [1.821, 3.964, 19.991], [1.7, 6.4, 22.075], [6.951, 0.033, 21.779], [3.448, 7.811, 21.59], [5.346, 3.88, 19.454], [4.975, 3.556, 16.267], [3.295, 3.138, 13.992], [9.652, 1.164, 12.55], [0.122, 5.926, 11.741], [10.25, 7.356, 17.619], [10.273, 10.225, 14.338], [8.206, 5.109, 14.157], [5.24, 5.994, 15.823], [3.005, 7.71, 15.823], [0.379, 4.565, 18.023], [8.697, 4.142, 12.193], [6.715, 7.89, 16.016], [8.81, 5.504, 17.856], [3.306, 4.228, 18.025], [10.295, 2.538, 16.127], [7.598, 2.219, 12.486], [3.357, 9.412, 17.784], [1.897, 5.262, 18.642]]}, "structure_after_r2SCAN": {"cell_angstrom": [10.5, 10.5, 29.0], "elements": "O Si Si Si O O O Si O O O Si Si O Si O Si Si Si O Si O O Si O O O Si Si O O O O O Si O O Si O O Si O O O O Si O O Si O O O O Si O Si O O O Si Si O O Si O O O O O O O O O O O O O O O Hf O O O Hf O O O Hf O O Hf O Hf O O O O Hf O O O Hf O O Hf O O Hf Hf Hf O O O Hf O Hf O O O O O Hf Hf Hf Hf O O O Hf Hf O O Hf O O O Hf Hf Hf O Hf O O O O O O O O Ca Ca O Ca O O Ca Ca O Ti Ca O Ti", "tags": "001111000001101110010001101001100011101001111100110101001111100011011110122121111112121212212111211222211221211221212212121221111222122211212221111111111111111111", "positions_angstrom": [[3.377, 3.662, 6.078], [4.443, 4.417, 7.062], [7.254, 6.684, 9.186], [2.596, 1.755, 13.969], [6.068, 5.318, 12.94], [8.953, 1.45, 15.958], [4.053, 10.207, 8.527], [3.452, 9.07, 7.524], [10.32, 10.194, 5.892], [0.429, 7.787, 7.175], [9.6, 4.135, 7.389], [10.01, 7.91, 15.993], [4.638, 0.664, 9.637], [0.727, 4.237, 5.434], [5.002, 10.394, 14.717], [7.4, 9.155, 11.641], [0.654, 7.431, 11.475], [1.226, 7.245, 8.523], [0.24, 4.218, 8.508], [3.518, 0.496, 14.458], [5.361, 7.169, 7.006], [0.87, 9.965, 8.346], [9.397, 2.346, 5.401], [8.75, 8.937, 10.718], [0.652, 1.351, 10.22], [4.699, 8.564, 6.62], [5.916, 10.505, 13.299], [9.644, 3.925, 5.802], [10.428, 0.563, 9.022], [5.281, 10.286, 10.786], [9.191, 10.227, 9.804], [4.219, 6.012, 6.939], [7.773, 5.666, 8.034], [6.551, 6.678, 6.014], [0.609, 1.713, 11.825], [3.62, 1.845, 10.182], [10.014, 3.976, 9.9], [0.819, 9.331, 6.846], [4.808, 8.244, 12.336], [2.749, 7.837, 8.361], [1.814, 3.294, 6.281], [0.723, 7.816, 9.919], [1.926, 1.128, 12.585], [0.821, 8.36, 15.146], [6.798, 3.239, 14.237], [3.648, 7.042, 12.436], [6.019, 4.172, 6.669], [0.948, 5.666, 8.619], [5.832, 9.456, 12.038], [5.715, 1.805, 9.09], [9.992, 1.498, 7.768], [9.904, 8.473, 11.846], [1.41, 1.772, 5.87], [4.705, 2.98, 9.69], [2.364, 9.515, 6.396], [7.235, 5.285, 6.524], [3.591, 6.263, 13.84], [4.162, 6.023, 11.248], [2.141, 7.655, 12.104], [10.163, 4.373, 11.477], [5.613, 5.29, 11.412], [4.112, 3.984, 8.586], [5.928, 7.349, 8.534], [10.37, 1.303, 6.187], [6.785, 5.918, 10.51], [0.788, 3.332, 11.996], [1.483, 3.366, 7.879], [8.381, 7.747, 9.655], [8.947, 6.836, 15.366], [10.664, 9.879, 17.979], [5.441, 3.73, 10.915], [8.346, 4.826, 5.408], [7.275, 3.957, 17.461], [3.649, 5.256, 21.653], [10.648, 0.005, 21.65], [8.741, 9.218, 19.425], [7.147, 7.783, 21.463], [5.364, 1.332, 19.811], [8.929, 6.771, 19.786], [1.965, 0.178, 18.293], [0.574, 1.92, 17.67], [6.96, 6.644, 17.801], [4.956, 8.861, 15.119], [10.648, 3.782, 23.038], [1.893, 1.417, 19.841], [8.897, 2.488, 23.41], [3.651, 1.403, 17.893], [1.898, 1.119, 21.932], [9.036, 9.264, 16.053], [5.397, 7.741, 23.418], [3.649, 3.781, 23.035], [1.917, 9.161, 19.636], [5.4, 1.118, 21.932], [5.763, 0.731, 15.866], [1.814, 6.654, 19.764], [8.972, 3.958, 19.498], [3.647, 2.53, 21.449], [4.884, 4.514, 14.473], [6.949, 9.355, 17.688], [1.902, 4.928, 23.469], [3.648, 0.003, 21.647], [8.898, 6.374, 21.95], [1.897, 2.488, 23.403], [9.011, 1.406, 19.599], [3.624, 7.958, 19.314], [8.898, 10.185, 23.466], [10.649, 5.258, 21.657], [7.072, 7.908, 19.344], [10.647, 9.038, 23.045], [5.382, 5.231, 17.74], [5.307, 9.136, 19.557], [5.398, 2.487, 23.404], [10.641, 2.533, 21.451], [7.336, 2.845, 19.363], [5.399, 4.927, 23.468], [10.517, 8.187, 19.362], [10.639, 7.785, 21.464], [8.895, 7.742, 23.425], [3.484, 6.639, 17.736], [7.147, 2.531, 21.45], [5.296, 6.582, 19.744], [8.898, 1.121, 21.935], [8.706, -0.0, 17.852], [5.4, 6.37, 21.946], [7.15, 3.78, 23.038], [7.06, 1.394, 17.908], [1.244, 1.782, 14.93], [9.615, 4.04, 15.572], [5.294, 0.097, 18.161], [3.648, 9.036, 23.042], [7.15, 5.256, 21.655], [1.899, 10.183, 23.463], [0.201, 2.962, 19.402], [5.397, 10.183, 23.464], [1.895, 7.742, 23.417], [8.9, 4.929, 23.47], [6.841, 2.515, 16.112], [3.757, 2.779, 19.37], [7.148, 9.036, 23.044], [1.997, 3.953, 19.88], [1.898, 6.371, 21.946], [7.149, 0.003, 21.65], [3.646, 7.781, 21.461], [5.539, 3.854, 19.344], [5.117, 3.497, 16.204], [3.44, 3.119, 13.887], [9.746, 1.172, 12.518], [0.16, 5.91, 11.728], [10.443, 7.325, 17.477], [10.322, 10.334, 14.389], [8.292, 5.127, 14.109], [5.48, 5.94, 15.748], [3.118, 7.739, 15.75], [0.577, 4.517, 17.88], [8.766, 4.103, 12.183], [6.88, 7.887, 15.914], [9.003, 5.473, 17.732], [3.498, 4.215, 17.934], [10.421, 2.576, 16.042], [7.672, 2.19, 12.456], [3.546, 9.385, 17.668], [2.079, 5.235, 18.528]]}, "run_times": ["melt and quench of 2 cells with the learned potential PET-MAD, 64 runs (162 atoms): 3,599 to 6,695 s each on 4 vCPUs (AMD EPYC, Intel Xeon).", "r²SCAN relaxation, 128 runs (162 atoms): 122 to 796 s each on 16 vCPUs (AMD EPYC, Intel Xeon).", "HSE06 single point, 4 runs (162 atoms): 448 to 781 s each on 16 vCPUs (AMD EPYC, Intel Xeon)."]}